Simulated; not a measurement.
{"property": "how strain changes a hop's barrier", "host": "θ-Al2O3", "formula": "Al2O3", "defect": "Fe on a site of Al paired with a vacancy of Al", "symbol": "Fe_Al–v_Al", "method": "Plane-wave PAW DFT, in a supercell of 190 sites with one k-point away from Γ, Gaussian smearing of 0.01 eV and no symmetry, at 0 K and without vibrations, dispersion or spin–orbit coupling. The starts are the lowest form and the highest saddle of the lowest path for long-range travel that a search with elastic bands had found in r²SCAN, without strain and with an older build. That path keeps the vacancy within 5.0 Å of the guest. r²SCAN relaxed the atoms to 0.005 eV/Å without strain, and to 0.01 at each strain of the series. The saddle, to twice those forces, came from a minimum-mode search that tested its curvature and order once but not its ends, and was mostly followed by relaxations across that mode and our own Newton steps along it. HSE06 and PBEsol each moved the atoms again, without strain. Each method has its own lattice and elastic constants, and its cutoff's middle is 570 eV in r²SCAN, 510 eV in HSE06 and 510 eV in PBEsol. Each relaxed cell was searched for lower electronic states, with an open shell's net spin held. A strained one starts from the unstrained structure and magnetic order, so another form may come lower under strain. Dipoles come from the stress less the perfect supercell's, averaged over the defect's own symmetry. Charged formation energies have Kumagai and Oba's correction, with r²SCAN's static permittivity and its slope in the strain. Their dipoles take the band edge's own slope, in place of the program's estimated offset. A barrier is a plain difference of energies.", "known_error": "This kind missed its check against measurements. The main methods missed five measured migration volumes, all small, by 93% of their mean size on average. Only one was in a host with a gap, germanium, where r²SCAN has the right sign but over twice the size. No saddle's anisotropy was checked. A migration volume can depend on the supercell's size, mostly in oxides and Ge. In r²SCAN a larger supercell changed 13 of 77 migration volumes by over 10% and 0.5 Å³, with a median of 19% among those. Ten of them were among the 32 in oxides, and two among the five in Ge.", "definitions": "Strain and stress are positive in tension. The conventional cell's a lies along x and its b in the plane of x and y, and tensors are listed as xx, yy, zz, yz, xz and xy. The elastic dipole is minus the formation energy's slope in the strain, with the atoms' chemical potentials fixed. The relaxation volume is that energy's slope in the pressure, where 1 Å³ is 6.24 meV/GPa. It's the crystal's change of volume at a fixed number of sites. An atom's listed neighbours are only its nearest, and may leave out bonds that are over about a tenth longer. So these volumes and the series leave out the new site that a vacancy's atom may take elsewhere, which its formation volume and enthalpy would include. A charged defect's values depend on where its electrons go, and have the Fermi level tied to the valence band's top unless they name the conduction band. Where a strain splits either edge, dipoles and slopes take its mean. The barrier is the saddle's energy over the lowest form's, which needn't lie beside it, and leaves out the defect's formation. The migration dipole is the saddle's less the mean over the lowest form's orientations, and a positive migration volume means that pressure raises the barrier. Under biaxial strain the crystal is a film on the named plane with a free face, and under uniaxial stress a bar along the named direction with free sides, both by linear elasticity.", "notes": ["Another form lay within 0.15 eV of the lowest, and could fall below it under strain.", "This charge needn't be the stable one at a given Fermi level.", "Without strain, one such path runs only along one line, or any equivalent one, and the search found none as low that spreads further.", "All the methods share a supercell and k-point that needn't have the host's symmetry. Where an unpaired electron has nearly equal orbitals to choose from, that can pick one or turn the dipole."], "host_crystal": {"space_group": "C2/m", "a_b_c_Å": {"r²SCAN": [11.809, 2.91, 5.621], "HSE06": [11.802, 2.908, 5.615], "PBEsol": [11.814, 2.919, 5.635]}, "β_in_r²SCAN_degrees": 104.1, "volume_per_atom_Å3": {"r²SCAN": 9.37, "HSE06": 9.35, "PBEsol": 9.42}, "bulk_modulus_GPa": {"r²SCAN": 203, "HSE06": 203, "PBEsol": 190}, "elastic_constants_in_r²SCAN_GPa": {"C11": 298, "C12": 123, "C13": 147, "C15": -30, "C22": 428, "C23": 71, "C25": 16, "C33": 444, "C35": 17, "C44": 83, "C46": 23, "C55": 113, "C66": 133}, "band_gap_eV": {"r²SCAN": 5.57, "HSE06": 6.6, "PBEsol": 4.55}, "gap_under_pressure_meV_per_GPa": {"r²SCAN": 44.9, "HSE06": 45.4, "PBEsol": 44.9}}, "lowest_form": {"charge": -3, "net_spin_μB": 5, "structure_in_r²SCAN": {"point_group_within_0.04_Å": "1", "in_words": "One Fe has 4 O at 1.80 to 1.93 Å, and lies 0.21 Å from a site of Al, which in the perfect crystal has 4 neighbours at a mean 1.76 Å. One Al lies between the sites, with 6 O at 1.86 to 1.94 Å. A site of Al, which in the perfect crystal has 4 neighbours at a mean 1.76 Å, is empty, with 4 O at 1.74 to 1.97 Å from its middle. A site of Al, which in the perfect crystal has 4 neighbours at a mean 1.76 Å, is empty, with 4 O at 1.77 to 1.96 Å from its middle. The largest moments, in μB, are 4.04 on Fe, 0.27 on O, 0.20 on O and 0.17 on O.", "nearest_atoms_Å": ["Al -0.36 0.70 0.29", "Fe 1.03 -2.04 -0.81", "O -0.09 -0.65 -1.05", "O -0.62 -0.73 1.56", "O -0.62 2.09 1.57", "O -0.07 2.09 -1.03", "O -2.09 0.69 -0.41", "O 1.38 0.67 0.95", "O 1.55 -2.24 0.96", "O 2.37 -2.24 -2.17", "O 0.04 -3.66 -1.13", "O -3.08 0.66 2.75", "O 2.41 0.67 -2.24"]}, "Bader_charges_and_volumes_in_r²SCAN": "Fe +1.79 e and 9.1 Å³; Al +2.60 e and 3.1 Å³; the perfect host's Al +2.59 e and 3.3 Å³; the perfect host's O -1.73 e and 13.4 Å³", "elastic_dipole_eV": {"r²SCAN": [12.4, -5.1, 14.9, 0.2, -2.2, -0.9], "HSE06": [12.7, -5.0, 15.5, 0.2, -3.1, -0.9], "PBEsol": [11.9, -5.0, 13.0, 0.2, -2.0, -0.6]}, "relaxation_volume_Å3": {"r²SCAN": 6.0, "HSE06": 6.3, "PBEsol": 5.9}, "relaxation_volume_with_the_Fermi_level_at_the_conduction_band_Å3": {"r²SCAN": -15.6, "HSE06": -15.6, "PBEsol": -15.7}}, "saddle": {"charge": -3, "net_spin_μB": 5, "structure_in_r²SCAN": {"point_group_within_0.04_Å": "1", "in_words": "One Fe lies between the sites, with 6 O at 1.90 to 2.08 Å and 1 Al at 2.73 Å. One Al lies between the sites, with 4 O at 1.79 to 2.02 Å. A site of Al, which in the perfect crystal has 4 neighbours at a mean 1.76 Å, is empty, with 4 O at 1.78 to 1.83 Å from its middle. A site of Al, which in the perfect crystal has 4 neighbours at a mean 1.76 Å, is empty, with 4 O at 1.80 to 1.95 Å from its middle. A site of Al, which in the perfect crystal has 4 neighbours at a mean 1.76 Å, is empty, with 4 O at 1.80 to 1.84 Å from its middle. The host's other largest moves are Al by 0.79 Å. The largest moments, in μB, are 4.06 on Fe, 0.19 on O, 0.14 on O and 0.13 on O.", "nearest_atoms_Å": ["Fe -0.84 -0.95 0.51", "Al 1.37 0.76 -0.55", "O 1.18 1.87 0.98", "O 2.04 1.90 -1.94", "O -0.38 0.55 -0.81", "O -0.92 0.52 1.84", "O 1.17 -0.82 1.01", "O 2.04 -0.77 -1.97", "O -0.38 3.45 -0.97", "O -0.40 -2.36 -0.94", "O -0.89 -2.40 1.79", "O -2.51 -0.90 -0.37", "O -3.35 -0.94 2.86", "O 3.35 0.57 -0.17", "Al -1.38 1.92 0.98", "Al -2.14 -2.38 -1.41"]}, "Bader_charges_and_volumes_in_r²SCAN": "Fe +1.84 e and 7.4 Å³; Al +2.60 e and 3.5 Å³", "elastic_dipole_eV": {"r²SCAN": [8.1, -5.4, 9.2, -1.6, 5.2, 0.9], "HSE06": [8.4, -5.1, 10.5, -1.7, 4.1, 1.0], "PBEsol": [7.1, -6.4, 6.5, -1.4, 5.2, 0.7]}, "relaxation_volume_Å3": {"r²SCAN": 3.5, "HSE06": 3.9, "PBEsol": 2.6}, "relaxation_volume_with_the_Fermi_level_at_the_conduction_band_Å3": {"r²SCAN": -18.1, "HSE06": -17.9, "PBEsol": -18.9}}, "hop": {"largest_moves_between_its_ends": "Al by (-1.2, -0.2, 1.0) Å and Al by (-0.7, 1.4, -0.1) Å", "barrier_eV": {"r²SCAN": 2.54, "HSE06": 2.49, "PBEsol": 2.38}, "migration_dipole_eV": {"r²SCAN": [-4.2, -0.2, -5.6, -1.6, 7.4, 0.9], "HSE06": [-4.2, 0.0, -4.9, -1.7, 7.2, 1.0], "PBEsol": [-4.7, -1.3, -6.4, -1.4, 7.2, 0.7]}, "migration_volume_Å3": {"r²SCAN": -2.4, "HSE06": -2.3, "PBEsol": -3.1}, "slopes_of_the_barrier": {"meV_per_%_of_biaxial_strain": {"(0 0 1)": {"r²SCAN": 1, "HSE06": 3, "PBEsol": 7}}, "meV_per_%_of_strain_under_uniaxial_stress": {"[1 0 0]": {"r²SCAN": -2, "HSE06": 3, "PBEsol": -4}}}, "classical_rates_with_an_assumed_prefactor_of_1e13_per_s": {"at_400_°C": {"log10_of_hops_per_s": {"r²SCAN": -6.0, "HSE06": -5.6, "PBEsol": -4.8}, "factor_at_1_GPa_of_pressure": {"r²SCAN": 1.3, "HSE06": 1.3, "PBEsol": 1.4}, "range_of_the_methods_in_decades": 1.2}}}, "agreement_of_the_methods": "Each of the defect's volumes and slopes has 3 methods. Of the 5 that aren't close to zero, they agree on every sign, and their range is a median 6% of the largest size.", "series_in_r²SCAN": {"hydrostatic_pressure": {"volume_change_%": [-1.5, 0.0, 1.5], "pressure_GPa": [3.14, 0.0, -2.97], "lowest_form": {"mean_distance_from_Fe_to_its_4_nearest_O_Å": [1.869, 1.875, 1.882], "mean_distance_from_an_empty_site_of_Al_to_its_neighbours_less_any_that_has_left_its_site_Å": [1.818, 1.836, 1.853]}, "saddle": {"mean_distance_from_Fe_to_its_6_nearest_O_Å": [1.997, 2.001, 2.006], "mean_distance_from_an_empty_site_of_Al_to_its_neighbours_less_any_that_has_left_its_site_Å": [1.826, 1.841, 1.857]}, "barrier_eV": [2.49, 2.542, 2.582]}, "biaxial_strain_on_(0 0 1)": {"strain_%": [-2.0, -1.0, 0.0, 1.0, 2.0], "stress_GPa": [-8.51, -4.3, 0.0, 4.27, 8.45], "volume_change_per_unit_strain": 1.5, "lowest_form": {"mean_distance_from_Fe_to_its_4_nearest_O_Å": [1.869, 1.871, 1.875, 1.88, 1.886], "mean_distance_from_an_empty_site_of_Al_to_its_neighbours_less_any_that_has_left_its_site_Å": [1.811, 1.823, 1.836, 1.85, 1.866]}, "saddle": {"mean_distance_from_Fe_to_its_6_nearest_O_Å": [1.991, 1.996, 2.001, 2.007, 2.013], "mean_distance_from_an_empty_site_of_Al_to_its_neighbours_less_any_that_has_left_its_site_Å": [1.821, 1.83, 1.841, 1.853, 1.866]}, "barrier_eV": [2.527, 2.537, 2.542, 2.538, 2.522]}, "uniaxial_stress_along_[1 0 0]": {"strain_%": [-1.0, 0.0, 1.0], "stress_GPa": [-2.09, 0.0, 2.14], "volume_change_per_unit_strain": 0.45, "lowest_form": {"mean_distance_from_Fe_to_its_4_nearest_O_Å": [1.874, 1.875, 1.877], "mean_distance_from_an_empty_site_of_Al_to_its_neighbours_less_any_that_has_left_its_site_Å": [1.831, 1.836, 1.84]}, "saddle": {"mean_distance_from_Fe_to_its_6_nearest_O_Å": [2.001, 2.001, 2.001], "mean_distance_from_an_empty_site_of_Al_to_its_neighbours_less_any_that_has_left_its_site_Å": [1.838, 1.841, 1.844]}, "barrier_eV": [2.543, 2.542, 2.54]}}, "run_times": ["r²SCAN relaxation and search for lower states of the perfect supercell, in the DFT code (190 atoms): 121 s on 8 vCPUs (AMD EPYC).", "r²SCAN relaxation and search for lower states, in the DFT code (189 atoms): 258 s on 8 vCPUs (AMD EPYC 9755).", "r²SCAN relaxations and searches for lower states under strain of the perfect supercell, in the DFT code, 3 runs (190 atoms): 175 to 450 s each on 8 vCPUs (AMD EPYC).", "r²SCAN relaxations and searches for lower states under strain, in the DFT code (189 atoms): 1,634 s on 8 vCPUs (AMD EPYC 9755).", "r²SCAN saddle search and search for lower states, in the DFT code (189 atoms): 1,792 s on 8 vCPUs (AMD EPYC 9755).", "r²SCAN saddle searches and searches for lower states under strain, in the DFT code (189 atoms): 2,188 s on 8 vCPUs (AMD EPYC 9755).", "HSE06 relaxation and search for lower states of the perfect supercell, in the DFT code (190 atoms): 25 s on one H200.", "HSE06 relaxation and search for lower states, in the DFT code (189 atoms): 25 s on one H100.", "HSE06 saddle search and search for lower states, in the DFT code (189 atoms): 31 s on one H100.", "PBEsol relaxation and search for lower states of the perfect supercell, in the DFT code (190 atoms): 55 s on 8 vCPUs (AMD EPYC).", "PBEsol relaxation and search for lower states, in the DFT code (189 atoms): 161 s on 8 vCPUs (AMD EPYC 9755).", "PBEsol saddle search and search for lower states, in the DFT code (189 atoms): 183 s on 8 vCPUs (AMD EPYC 9755)."]}